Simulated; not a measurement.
{"formula": "MnZrTe3", "space_group": "P2_1/m", "property": "electric field gradients and quadrupole couplings", "method": {"name": "r²SCAN+rVV10", "program": "dft", "known_error": "In our tests on 74 crystals, none a known magnet or with a U, 83 quadrupole couplings lay typically 10% from the measured ones, but small ones can be far off, and in four salts with nearly degenerate d orbitals Fe's Mössbauer splittings were mostly 1.6 to 3 times too large."}, "notes": ["The gradients are for atoms at rest. Vzz is the tensor's principal value of largest size. A coupling is the size of eQVzz/h, for the isotope's tabulated quadrupole moment Q (Stone, IAEA, INDC(NDS)-0833, 2021). A site's number counts its element's sites in the structure's order.", "Spin–orbit coupling is left out, which can move the gradients at and beside Te. In our tests it moved some heavy elements' by next to nothing, and Bi's in Bi₂Se₃ by over half.", "The gradients are those of the magnetic state, whose order, uneven filling of the orbitals or slight distortion can give a site a gradient or an asymmetry that the structure's symmetry forbids. Where it makes a site's atoms differ, the largest is given. An NQR line leaves out the hyperfine field of that order, which would split it.", "The remaining notes are on the crystal's structure and ground state.", "The ground state's band edges weren't searched for again with spin–orbit coupling, so its gap with that may be too wide. The ground state's two gaps alone don't show whether spin–orbit coupling has inverted the bands.", "r²SCAN+rVV10 can choose the wrong magnetic order, or give one to a crystal that really has none."], "caution": "Some of these results are doubtful; see the notes after them.", "values": {"sites": {"Mn": {"Vzz_1e21_V_per_m2": -1.31, "asymmetry": 0.32, "Vzz_axis": "towards a neighbouring Te", "isotope": "55Mn", "quadrupole_coupling_size_MHz": 10.5, "highest_NQR_line_MHz": 3.08}, "Zr": {"Vzz_1e21_V_per_m2": -5.23, "asymmetry": 0.57, "isotope": "91Zr", "quadrupole_coupling_size_MHz": 22.3, "highest_NQR_line_MHz": 6.32}, "Te1": {"Vzz_1e21_V_per_m2": 8.59, "asymmetry": 0.98}, "Te2": {"Vzz_1e21_V_per_m2": 6.81, "asymmetry": 0.6}, "Te3": {"Vzz_1e21_V_per_m2": -2.33, "asymmetry": 0.09}}}, "structure": {"cell": {"a": 8.147, "b": 4.012, "c": 8.221, "beta": 96.16}, "sites": [["Mn", "2e", 0.1325, 0.25, 0.1629], ["Zr", "2e", 0.6196, 0.25, 0.2661], ["Te", "2e", 0.1133, 0.25, 0.8137], ["Te", "2e", 0.3201, 0.25, 0.4683], ["Te", "2e", 0.6234, 0.25, 0.8926]], "relaxed_in": "r²SCAN+rVV10", "starting_structure": "a calculated one from the Alexandria database"}, "ground_state": {"method": "r²SCAN+rVV10", "program": "dft", "energy_above_hull_meV_per_atom": 86, "magnetic_order": "antiferromagnetic"}, "notes_on_the_results": {"notes": ["By Löwdin's projections, Mn's d orbitals hold 5.42 electrons, and dxy + dx²−y² − (dxz + dyz)/2 − dz² is 0.00, with z along the axis of Vzz. These counts move charge from anions to cations, so they compare only between sites with like neighbours, and to about 0.03 electron. A positive imbalance makes Vzz more positive, but uneven p orbitals, which aren't counted, often outweigh it.", "Where the asymmetry is near 1, Vzz's sign and axis say little.", "The remaining notes are on the crystal's structure and ground state.", "Calculated moments can open a gap as narrow as this crystal's in one that is really a metal, as r²SCAN's do in TaSe₂, though a real gap may also be wider."]}, "run_times": {"this_property": ["r²SCAN+rVV10 single point with electric field gradients (20 atoms, 162 k-points, spin-polarised): 59 s on 16 vCPUs (AMD EPYC).", "r²SCAN+rVV10 single point (20 atoms, 162 k-points, spin-polarised): 1.7 min on 16 vCPUs (AMD EPYC).", "Together these used 43 vCPU-minutes."]}}